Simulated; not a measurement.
{"formula": "MgB", "space_group": "R-3m", "property": "orbital make-up of the electronic states", "method": {"name": "r²SCAN, with Löwdin's projections of the states", "program": "our DFT code", "known_error": "In our tests on 61 crystals, our DFT code and VASP agreed within 0.05 eV on a centre and 1 point on a share nine times in ten, but another choice of orbitals often changes a share by 10 to 60% of itself, and typically moves a centre by 0.1 eV, or by 0.3 for an early metal's d and 0.7 for a metal's p."}, "notes": ["Our DFT code projects the states on free atoms' orbitals, made orthogonal by Löwdin's method, and our own script averages over energy, so counts and shares are approximate.", "A shell's centre is the mean energy of the middle 80% of its filled states, over all its element's atoms, and its marks are the means around their 10% and 90% points. Its count includes its share of the bonds, so a formally empty shell has one too.", "Energies are from the Fermi level, and states are counted down to −17 eV. A shell may have gaps between its marks, so its centre is a mean and needn't be a level. Weight in a distant band can pull a mark far out, and the centre too.", "Densities of states are of both spins, and are converged to about 5%, except beside narrow peaks and in dips. Those at the Fermi level are averaged over about 0.1 eV, so beside a steep edge they take in its tail."], "caution": "Some of these results are doubtful; see the notes after them.", "values": {"filled_shells": {"B 2p": {"electrons_per_atom": 3.0, "centre_eV": -4.12, "lower_mark_eV": -8.8, "upper_mark_eV": -1.0}}, "states_at_the_fermi_level_per_eV_per_atom": 0.22, "mean_states_per_eV_per_atom_in_ranges_from_the_fermi_level": {"−1.5 to 0 eV": 0.28, "−0.3 to 0 eV": 0.24, "0 to 0.3 eV": 0.17, "0 to 1.5 eV": 0.18}, "shares_at_the_fermi_level_percent": {"B 2p": 55, "the rest": 45}, "states_at_the_fermi_level_per_eV_per_atom_of_its_element": {"B 2p": 0.25}}, "structure": {"cell": {"a": 3.122, "c": 17.937}, "sites": [["Mg", "6c", 0, 0, 0.0925], ["B", "6c", 0, 0, 0.3331]], "relaxed_in": "r²SCAN", "starting_structure": "a calculated one from the Alexandria database"}, "ground_state": {"method": "r²SCAN", "program": "our DFT code", "energy_above_hull_meV_per_atom": 11, "magnetic_order": "none"}, "notes_on_the_results": {"notes": ["Within 1.5 eV of the Fermi level the density of states, per eV and atom and averaged over about 0.1 eV, is highest (0.36) at −0.75 eV. Within 1.5 eV of the Fermi level it is lowest (0.14) at +0.30 eV.", "The rest of the states lies in shells that aren't named, such as most elements' outer s, or in no orbital, as between the atoms. At the Fermi level it is so large that the named shells are a poor description. Most metals' empty p shells aren't projected on, so their neighbours' counts and shares take in part of that weight."]}, "run_times": {"this_property": ["Our DFT code, r²SCAN single point with density of states (4 atoms, 13×13×13 k-mesh, 24×24×24 k-mesh for the density of states): 6 s on 16 vCPUs (AMD EPYC)."]}}